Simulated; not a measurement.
{"film": "amorphous In–Ga–Zn oxide (In:Ga:Zn = 3:1:2)", "defect": "one H in an oxygen vacancy", "method": "Plane-wave PAW DFT in VASP 6.6.1, with the potentials In_d, Ga_d_GW, Zn, O and H, at 450 eV, in a periodic amorphous cell of about 72 metal atoms, made self-consistent at the one k-point (¼, ¼, ¼). Each run begins with a rough one in PBEsol, which in a charged cell gives a BRMIX warning, as it starts from neutral atoms. Every run is a single point at a structure that r²SCAN relaxed in our DFT code, in a cell that a learned potential had quenched. A defect's structure is a minimum from a search about one site. It needn't be the lowest there, nor its charge the stable one. The cell has one defect for about 100 O, and a uniform background cancels any charge. Its O are matched to the perfect film's by the least movement, which also names any vacant site, and a distance from the defect is from the nearest of that site and its H. r²SCAN and LAK are meta-GGAs, and HSE06 is a screened hybrid. A shift is a core electron's binding energy, as XPS sees it, less its element's mean in the perfect cell. An initial-state shift has no hole, and is that of the depth of r²SCAN's 1s level, for the metals too. A shift with the hole comes from the cost in total energy of taking an electron from one atom's O 1s, In 3d, Ga 2p or Zn 2p shell and out of the cell, while the valence electrons relax, without spin, and the atoms and the other core electrons are held. That cost less the 1s level's depth is set against its mean over eight O, or two atoms of that metal, drawn at random from the perfect cell, and the difference is added to the initial-state shift. A defect's cell is aligned with the perfect one on the levels of the half of the atoms that lie furthest from the defect. The atoms described are any hydroxyl's O, the nearest metal to any H on metal and, where electrons are trapped, the nearby metal or pair of metals whose spheres gain most s electrons in r²SCAN. Beside an H, those must also match the metals that hold the electrons in our DFT code. If that leaves no O or no metal, the most changed one is added, which is that within 4 Å whose 1s level the defect moves most, up or down. In, Ga and Zn count as bonded to O within 2.65, 2.35 and 2.5 Å, and to H within 2.45, 2.2 and 2.25, and H to O within 1.3.", "film's_making": "The film is modelled by 7 cubic, periodic and stoichiometric cells of 168 atoms, with no surface and no hydrogen of their own. A learned potential cooled each from a melt, at 10 K/ps from 1,900 to 700 K, at no pressure. 1 more of this film's cells was dropped for beginning to crystallise. r²SCAN relaxed the cells to zero pressure, though a cube keeps a shear stress of about 1 GPa, and aged them: it put a vacancy (neutral, and +2) or a proton at each O, or a hydride beside each metal atom, relaxed, undid that and relaxed again, and kept any form that was over 0.04 eV lower with no O–O or metal–metal bond. A wider search can still find lower ones. A sputtered or ALD film isn't made so, and its structure may differ.", "known_errors": "An initial-state shift can have the wrong sign beside a defect: in our first 450 or so defects, r²SCAN's hole added 0.4 to 1.0 eV at a hydroxyl, and took 0.3 to 1.0 eV from a metal with trapped electrons, 0.2 ± 0.1 from a hydride's metal and 0.1 ± 0.2 from an O beside a vacancy. Beside a charged defect that was alone, with no free carriers, the shifts would be roughly 0.2 eV higher for each positive charge and lower for each negative one, which can be 100% of them, and that isn't added. The few drawn atoms leave the zero of the shifts with a hole unsure by about 0.04 eV, or 8% of a shift of 0.5 eV. In five defects' cells, a cutoff of 600 eV or four k-points moved r²SCAN's shifts by at most 0.01 eV, or 2% of their mean size. Between gases, such shifts were within about 5% of those of PySCF with all electrons, though each metal had only two or three gases. No larger cell was tried, and no second code has repeated a film.", "lab_check": "Against hydroxyls' measured O 1s shifts in eight crystalline hydroxides and oxyhydroxides, r²SCAN's were 14% (0.16 eV) off on average, mostly too small, which passes our bar of 25%. LAK's and HSE06's were 12% off. In amorphous InGaZnO₄, ZnGa₂O₄ and ZnAl₂O₄, seven separations of O 1s from a metal's line, less the same in that metal's own oxide, were 92% (0.23 eV) off in r²SCAN, which misses that bar, though the sources themselves scatter by 0.1 to 0.3 eV. The shifts of metal–metal bonds in GaSe and InSe had the right sign and were 33% too small, but are too few for a test. No shift at a vacancy or a hydride was checked.", "series": "XPS shifts: single H atoms in oxygen vacancies in amorphous In–Ga–Zn oxide (In:Ga:Zn = 3:1:2)", "cell": {"name": "cell 1, site 154, from a later search", "atoms_with_no_defect": "In36 Ga12 Zn24 O96", "side_Å": 12.97, "film's_density_g/cm³": 6.19}, "charge": "−1", "hydrogen_is": "H on metal", "metals_about_the_vacant_site_in_the_perfect_film": "InGaZn2", "atoms_within_4_Å_of_the_defect_or_described_below,_by_their_numbers_in_this_cell,_xyz_in_Å": "the vacant site: 0.36 -0.09 0.86; H 167: 0.00 0.00 0.00; Zn 68: -1.02 1.25 0.09; Ga 41: 1.35 0.53 2.45; Zn 52: -0.39 -1.15 2.47; In 17: 1.46 -0.69 -1.30; O 89: 1.71 1.51 -1.33; O 112: -0.28 -1.48 -2.31; O 83: -2.32 -1.62 -0.31; O 105: -2.03 1.26 -1.57; O 161: 2.45 1.79 1.50; O 110: 1.30 -2.72 -0.38; O 76: -0.42 -2.96 1.89; O 96: 3.32 -0.42 -0.25; In 10: -0.83 -3.03 -0.61; O 128: -0.42 3.12 0.62; In 4: -2.24 -0.65 -2.28; O 74: 0.38 1.73 3.58; Ga 47: 3.15 1.41 -0.16; O 160: -2.16 -0.32 3.16; O 109: -2.85 1.82 0.82; O 144: 2.65 -0.37 3.52; Zn 54: 1.44 -3.47 1.39; Zn 49: 0.05 3.45 2.69", "about_this_form": ["A wider search in r²SCAN has since found a lower form at this site and charge.", "In r²SCAN this form's highest filled level lies over the conduction edge or within 0.3 eV of it, so in a larger cell the band may take its electrons.", "The perfect film here is a lower form of the cell, to which the search for this defect led, though the drawn atoms are the first form's.", "Its H is bonded as at charge +1, and metals nearby trap the two further electrons. Except in Ga-rich films with no In, such forms nearly always lie over their site's form at +1 in HSE06, even with the Fermi level at the conduction edge."], "atoms": [{"line": "O 1s of atom 83", "is": "the most changed O within 4 Å", "neighbours_(and_how_many_O_each_metal_has)": "Ga at 1.86 Å (4 O), In at 2.08 Å (6 O), In at 2.20 Å (6 O)", "from_the_defect_Å": 2.85, "in_the_perfect_film": "Ga at 1.89 Å (4 O), Zn at 2.06 Å (4 O), In at 2.17 Å (6 O), In at 2.49 Å (6 O)", "moved_from_there_Å": 0.3, "initial-state_shift_in_r²SCAN_eV": -0.35, "of_which_the_change_from_the_perfect_film_eV": -0.55, "shift_with_the_hole_eV": {"r²SCAN": -0.26, "LAK": -0.25, "HSE06": -0.28}}, {"line": "Zn 2p of atom 68", "is": "the nearest metal to an H on metal", "neighbours": "O at 1.94, 2.04 and 2.06 Å; H at 1.62 Å; nearest metal In at 3.02 Å", "from_the_defect_Å": 1.62, "in_the_perfect_film": "O at 1.88, 1.98, 1.99 and 2.11 Å; nearest metal Zn at 2.96 Å", "moved_from_there_Å": 0.21, "initial-state_shift_in_r²SCAN_eV": 0.53, "of_which_the_change_from_the_perfect_film_eV": 0.49, "shift_with_the_hole_eV": {"r²SCAN": 0.13, "LAK": 0.09, "HSE06": 0.1}}, {"line": "Ga 2p of atom 41", "is": "a metal with a share of the trapped electrons", "neighbours": "O at 1.91, 1.91 and 1.93 Å; nearest metal Zn at 2.42 Å", "from_the_defect_Å": 1.98, "in_the_perfect_film": "O at 1.85, 1.85, 1.87 and 1.89 Å; nearest metal Ga at 3.13 Å", "moved_from_there_Å": 0.25, "s_electrons_gained_in_r²SCAN": 0.13, "initial-state_shift_in_r²SCAN_eV": -0.02, "of_which_the_change_from_the_perfect_film_eV": -0.24, "shift_with_the_hole_eV": {"r²SCAN": -0.62, "LAK": -0.69, "HSE06": -0.68}}, {"line": "Zn 2p of atom 52", "is": "a metal with a share of the trapped electrons", "neighbours": "O at 1.90, 2.08 and 2.35 Å; nearest metal Ga at 2.42 Å", "from_the_defect_Å": 2.07, "in_the_perfect_film": "O at 1.89, 2.00, 2.03 and 2.06 Å; nearest metal Zn at 2.96 Å", "moved_from_there_Å": 1.07, "s_electrons_gained_in_r²SCAN": 0.11, "initial-state_shift_in_r²SCAN_eV": 0.72, "of_which_the_change_from_the_perfect_film_eV": 0.56, "shift_with_the_hole_eV": {"r²SCAN": -0.05, "LAK": -0.12, "HSE06": -0.14}}], "other_atoms_within_4_Å": {"columns": "the atom (and its neighbours), its distance from the defect in Å, its initial-state shift in r²SCAN, and the change in that from the perfect film, in eV", "rows": ["In 17 (5 O and 1 H, was 6 O) 2.07 0.14 -0.07", "O 89 (InGa2) 2.64 -0.04 -0.14", "O 112 (In3Zn) 2.76 -0.04 -0.26", "O 105 (In2Zn2, was In2Zn) 2.86 -0.53 0.18", "O 161 (InGa2) 2.88 0.21 -0.06", "O 110 (In2Zn2) 3.04 0.14 0.06", "O 76 (In2Zn2, was InZn2) 3.14 -0.45 0.32", "O 96 (InGaZn) 3.18 -0.22 -0.06", "In 10 (6 O) 3.20 -0.05 -0.06", "O 128 (InGaZn2) 3.21 0.45 -0.01", "In 4 (6 O) 3.26 -0.38 -0.24", "O 74 (InGaZn) 3.28 0.03 -0.12", "Ga 47 (4 O) 3.33 -0.10 -0.04", "O 160 (In2Zn2) 3.42 0.53 -0.13", "O 109 (InZn3) 3.48 -0.17 -0.19", "O 144 (In3Ga) 3.52 0.12 -0.20", "Zn 54 (4 O) 3.58 -0.04 0.23", "Zn 49 (4 O) 4.00 -0.16 0.04"]}, "initial-state_shifts_in_r²SCAN_of_the_cell's_95_O": {"mean_change_from_the_perfect_film_of_the_13_within_4_Å_eV": -0.09, "greatest_eV": {"here": 0.59, "at_the_same_sites_in_the_perfect_film": 0.67}, "number_over_+0.8_eV": {"here": 0, "at_the_same_sites_in_the_perfect_film": 0}}, "rough_addition_to_the_shifts_beside_the_defect_if_it_were_alone,_with_no_background_or_free_carriers,_as_a_point_charge_in_the_film's_calculated_static_permittivity_eV": -0.19, "mean_seconds_for_one_hole_on_16_vCPUs,_with_the_last_two_starting_from_r²SCAN's_orbitals": {"the start in PBEsol": 274, "r²SCAN": 463, "LAK": 632, "HSE06": 2745}, "run_times": ["r²SCAN ground state, with core levels and field gradients, in VASP, 2 runs (168 atoms): 1,114 to 1,673 s each on 16 vCPUs (AMD EPYC, Intel Xeon).", "single points with a core hole in r²SCAN, then LAK, then HSE06, in VASP, 4 runs (168 atoms): 3,350 to 4,845 s each on 16 vCPUs (AMD EPYC).", "LAK ground state, with core levels and field gradients, in VASP (168 atoms): 934 s on 16 vCPUs (AMD EPYC).", "HSE06 ground state, with core levels and field gradients, in VASP (168 atoms): 3,097 s on 16 vCPUs (Intel Xeon)."]}